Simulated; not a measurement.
{"formula": "Zr3Ni6Ge5", "space_group": "Pmmn", "property": "relaxed structure and formation energy", "method": {"name": "r²SCAN", "program": "dft", "known_error": "On alloys and other crystals with few anions or none in our tests, it missed measured formation enthalpies by 0.05 eV per atom and volumes by 1.5% on average. Its competing phases and elements may have used any of our builds. Put on one zero, their energies agreed within 0.13 meV per atom in nine of ten, but about one magnetic run in fifty ended in another state."}, "notes": ["A learned potential took the relaxation's first steps, and DFT finished it. No distortion of lower symmetry was looked for, except any that an order of spins or orbitals brings, so the crystal may be unstable against one.", "The hull is built from a list of measured and predicted phases of these elements, in the same method. Most of those were relaxed by a learned potential and then loosely by DFT, which in a few left the potential's cell as it was.", "In our tests the cohesive energies of 22 transition metals missed by 0.4 eV per atom on average, and a compound carries its elements' errors in proportion.", "The states at the Fermi level are averaged over about 0.1 eV.", "A label such as Zr1 counts that element's sites, in the structure's order.", "The formation energy is relative to ω-Zr (lower in r²SCAN than its usual form), ferromagnetic fcc Ni and diamond Ge.", "Our list of phases has no other structure of this formula, so none was compared."], "structure": {"origin_choice": 2, "cell": {"a": 3.883, "b": 11.861, "c": 8.729}, "sites": [["Zr", "2a", 0.25, 0.25, 0.2435], ["Zr", "4e", 0.25, 0.5747, 0.2383], ["Ni", "2b", 0.25, 0.75, 0.0084], ["Ni", "2b", 0.25, 0.75, 0.4761], ["Ni", "4e", 0.25, 0.09, 0.9965], ["Ni", "4e", 0.25, 0.5601, 0.5852], ["Ge", "2a", 0.25, 0.25, 0.8275], ["Ge", "4e", 0.25, 0.1317, 0.5308], ["Ge", "4e", 0.25, 0.5851, 0.8517]], "relaxed_in": "r²SCAN", "before_relaxation": {"source": "a calculated one from the Alexandria database", "space_group": "Pmmn", "origin_choice": 2, "cell": {"a": 3.917, "b": 11.97, "c": 8.797}, "sites": [["Zr", "2a", 0.25, 0.25, 0.2439], ["Zr", "4e", 0.25, 0.5741, 0.2386], ["Ni", "2b", 0.25, 0.75, 0.0092], ["Ni", "2b", 0.25, 0.75, 0.4743], ["Ni", "4e", 0.25, 0.0907, 0.9956], ["Ni", "4e", 0.25, 0.5603, 0.5852], ["Ge", "2a", 0.25, 0.25, 0.824], ["Ge", "4e", 0.25, 0.1317, 0.5311], ["Ge", "4e", 0.25, 0.5853, 0.8516]]}}, "values": {"formation_energy_eV_per_atom": -0.635, "energy_above_hull_meV_per_atom": 17, "cohesive_energy_eV_per_atom": 5.23, "band_gap_eV": 0.0, "states_at_fermi_level_per_eV_per_atom": 0.44, "unenhanced_sommerfeld_coefficient_mJ_per_K2_per_mol_of_atoms": 1.05, "density_g_per_cm3": 8.17, "volume_Å3_per_atom": 14.36, "magnetic_order": "none", "dimensions_of_bonding": 3, "is_polar": false, "nearest_neighbours_Å": {"Ni–Ge": 2.32, "Zr–Ge": 2.83, "Zr–Ni": 2.83}, "neighbours": {"Zr1": "10 Ni at 2.87 to 3.33 Å and 6 Ge (2 at 2.87 and 4 at 2.88 Å)", "Zr2": "6 Ge (2 at 2.83, 2 at 2.88 and 2 at 2.90 Å) and 8 Ni at 2.83 to 3.03 Å", "Ni1 and Ni3": "4 Ge at 2.35 to 2.43 Å, 4 Ni at 2.72 to 2.89 Å and 4 Zr at 2.83 to 2.93 Å [distorted cuboctahedron]", "Ni2": "4 Ge at 2.40 Å, 2 Ni at 2.45 Å and 4 Zr (2 at 2.94 and 2 at 3.12 Å)", "Ni4": "4 Ge (1 at 2.32 and 3 at 2.35 Å), 1 Ni at 2.45 Å and 5 Zr (2 at 2.95, 1 at 3.03 and 2 at 3.33 Å) [2 more Ni at 2.83 Å]", "Ge1": "4 Ni (2 at 2.40 and 2 at 2.41 Å) and 4 Zr at 2.90 Å", "Ge2": "5 Ni (1 at 2.32, 2 at 2.35 and 2 at 2.40 Å), 1 Ge at 2.81 Å and 3 Zr (1 at 2.87 and 2 at 2.88 Å)", "Ge3": "5 Ni (3 at 2.35, 1 at 2.39 and 1 at 2.43 Å) and 4 Zr (2 at 2.83 and 2 at 2.88 Å)"}, "shortest_distances_of_other_pairs_Å": {"Zr–Zr": 3.85}, "lowest_mixture_of_other_formulas": [{"formula": "Zr3Ni4Ge4", "space_group": "Immm", "share_of_atoms": 0.786, "formation_energy_eV_per_atom": -0.759, "structure_is_by_analogy": true}, {"formula": "Ni5Ge3", "space_group": "C2/c", "share_of_atoms": 0.143, "formation_energy_eV_per_atom": -0.27, "structure_is_from": "the Materials Project"}, {"formula": "Ni3Ge", "space_group": "Pm-3m", "share_of_atoms": 0.071, "formation_energy_eV_per_atom": -0.244, "structure_is_from": "the Materials Project"}], "energy_above_that_mixture_meV_per_atom": 17}, "notes_on_the_results": {"notes": ["No lower state came from starting with parallel or opposed spins."]}, "run_times": {"relaxation_and_ground_state": ["The learned potential PET-OMat, first guess at the structure, which DFT may not use (28 atoms): 12 s on 4 vCPUs (Intel Xeon).", "r²SCAN single point, 2 runs (28 atoms): 63 s (80 k-points, light settings) and 98 s (24 k-points, spin-polarised) on 4 vCPUs (Intel Xeon).", "r²SCAN single point, 12 runs: from 13 s (28 atoms, 84 k-points, light settings) to 1.7 min (56 atoms, 48 k-points, spin-polarised, light settings) on 16 vCPUs (Intel Xeon), summing to 8.0 min.", "r²SCAN relaxation (28 atoms, 120 k-points, 6 steps): 41 s on 16 vCPUs (Intel Xeon).", "r²SCAN single point with band energies (28 atoms, 120 k-points, bands at 132 k-points): 24 s on 16 vCPUs (AMD EPYC).", "Together these used 2.6 vCPU-hours."]}}